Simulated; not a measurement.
{"step": "Mo(N(CH3)2)4(NH3)* → Mo(N(CH3)2)4(NH2)* + H*", "face": "β-Mo₂N(001)", "about": "Part of a network of reactions for the thermal atomic layer deposition of Mo2N on itself. In rev-vdW-DF2 it had the lowest surface energy of 12 endings with the film's own formula, of 8 low-index faces that aren't polar, each in its smallest cell. In rev-vdW-DF2's tests of this slab with Cl, CO and an adatom, a finer k-mesh than the energies' moved an energy of adsorption by up to 0.03 eV (1.3%), a wider cell (where the site was the same) by 0.01 eV (0.4%), and more held layers by 0.01 eV (0.6%), where the percentages are of those energies' mean size. In rev-vdW-DF2 3.5% of the bulk crystal's phonon modes are imaginary, down to 125i cm⁻¹, so it may distort, though this slab didn't. By that functional's static energies this ending would take up more N wherever the film is stable, so a lone fragment here binds to a face that would probably be partly covered. Vibrations are taken on a rigid slab, so by the reduced mass the stretch of a bond to one of its N, other than H's, can be a quarter or more too low. The film is taken to be this form of the crystal, though it may grow in another, or be amorphous.", "method": "Plane-wave PAW DFT in our DFT code. rev-vdW-DF2 made the structures and vibrations, from starts that learned potentials proposed, and r²SCAN+rVV10, optB88-vdW and RPBE are single points on those structures. optB88-vdW is close kin to rev-vdW-DF2, so their agreement shows little, and RPBE has no dispersion, so it binds large fragments too weakly. A star marks what is adsorbed. Each fragment is alone in its cell on a clean face, where a film that grows is crowded and rough. Energies are electronic, with no zero-point energy unless they say so. The slab is Mo108N54, with its lowest 108 atoms held, in a cell of 1.62 nm² by 30 Å, with a dipole correction. Its k-mesh is 2×2 shifted for structures and 2×2 shifted for energies, which are extrapolated from a Gaussian smearing of 0.2 eV. Each energy had a search for lower electronic states. rev-vdW-DF2's also tested for a magnet, and the other methods have spin only where it found one. Wavenumbers are with the slab held still, so by the reduced mass the stretch of a bond to one of its atoms is too low, by up to about half where that atom is much the lighter. Reactants and products are each at their lowest found, and apart, from runs that aren't among those timed here. Atoms count as bonded within 1.22 times the sum of their covalent radii plus 0.1 Å, and hollows of different stacking aren't told apart.", "search": "The learned potential PET-MAD began 18 scans and 40 guesses with the bonds half made, and refined the lowest, which it also tried at 24 other places. Another learned potential climbed from 32 copies of the lowest tops. A second search began from a low pose of Mo(N(CH3)2)4(NH3)* that DFT had relaxed, and DFT also tried pulling that apart. DFT tried 2 of the lowest paths, and a lower one may exist. Moves between sites and conformers are taken to be faster than the step. One calculator jumped between all these structures, which is the likely cause of any warning on its trajectory's energy.", "known_errors": ["Against 15 barriers of small molecules on Ru, Rh, Ir and NiAl, derived from measurements (three are those of functionals that match molecular beams, one of them RPBE), the mean absolute error was 0.41 eV (46% of the mean size) in rev-vdW-DF2, 0.50 (55%) in r²SCAN+rVV10, 0.35 (39%) in optB88-vdW and 0.16 (18%) in RPBE. On average rev-vdW-DF2 put the 7 from the gas 0.56 eV (77%) too low, the 5 splittings on the surface 0.29 eV (31%) too low and the 3 recombinations 0.28 eV (22%) too high. In rev-vdW-DF2, 29 differences between them of over 0.2 eV (0.87 on average) were 58% off, and 86% had the right sign. So rev-vdW-DF2 missed our pass mark (0.2 eV and 25%, with differences under 50% off and 85% right in sign). RPBE met it. Trends between faces are barely tested. No measured case had a halogen, a precursor or a large ligand, or was on Mo or a silicide.", "In all 26 whole reactions that were checked against tabulated enthalpies (of metal halides, carbonyls and RuO₄), all four methods put the way from the gaseous precursor to the film too far uphill, by a mean 1.6 to 1.9 eV a molecule (47% to 57% of the mean size). Their spread doesn't show this error, and how it's shared among the steps is unknown.", "A random 162 steps were searched again on PET-MAD alone, about three times as hard and from another seed. In rev-vdW-DF2 its top was over 0.1 eV lower (about 14% of a typical barrier) in 24, and that much higher in 11. Only 10 of the lower ones were converged saddles that lead to the products, and those were at most 0.5 eV lower.", "As a test of the program alone, VASP made r²SCAN+rVV10 single points on the same structures for 1099 steps of smaller fragments without spin. Its barriers differed from our DFT code's by a mean 0.004 eV (0.6% of their mean size), and by at most 0.03."], "outcome": "On the lowest proposed path DFT couldn't converge this step's saddle, so the barrier is only an estimate, which may be too high or too low. The top is no stationary point: DFT relaxed it with its reacting coordinates held where PET-MAD's path was highest, and with springs on any other bond within the adsorbate that was about to part. ", "reaction_energy_eV": {"rev-vdW-DF2": -1.34, "r²SCAN+rVV10": -1.38, "optB88-vdW": -1.27, "RPBE": -1.14, "range": "0.24 eV, 19% of their mean size (0.11 eV without RPBE)", "signs": "agree"}, "in_rev-vdW-DF2": {"apart": {"Mo(N(CH3)2)4(NH3)*": "Mo to 4 Mo; N to 1 Mo (×3)", "Mo(N(CH3)2)4(NH2)*": "Mo to 4 Mo; N to 1 Mo (×4)", "H*": "H to 4 Mo"}, "at_the_top": {"bonds_to_the_slab_Å": {"Mo1–Mo(s)": [2.81, 2.98, 3.03, 3.03], "N6–Mo(s)": [2.17], "N15–Mo(s)": [2.2], "N33–Mo(s)": [2.17], "N38–Mo(s)": [2.26], "H40–Mo(s)": [1.82]}, "own_bonds_Å": {"Mo1–N6": 2.36, "C2–N6": 1.48, "N6–C7": 1.47, "Mo1–N15": 2.2, "C11–N15": 1.48, "N15–C16": 1.48, "Mo1–N24": 2.06, "C20–N24": 1.45, "N24–C25": 1.45, "Mo1–N33": 2.51, "C29–N33": 1.48, "N33–C34": 1.46, "Mo1–N38": 2.19}, "bader_charge_e": -1.01, "bader_charges_e": {"Mo1": 1.36, "C2": 0.28, "N6": -1.06, "C7": 0.31, "C11": 0.29, "N15": -1.05, "C16": 0.29, "C20": 0.35, "N24": -1.04, "C25": 0.35, "C29": 0.26, "N33": -1.04, "C34": 0.32, "N38": -1.07}, "work_function_eV": {"clean": 4.16, "with_it": 3.32}, "d_band_centre_of_the_bonded_atoms_when_clean_eV": -0.31, "moment_of_the_cell_μB": 0.82, "largest_move_of_a_slab_atom_Å": 0.14, "structure_Å": "Mo1 0.00 0.00 1.89; C2 -1.11 3.42 2.24; H3 -0.66 4.40 2.00; H4 -1.41 3.46 3.30; H5 -2.07 3.31 1.68; N6 -0.11 2.36 1.97; C7 1.06 2.83 2.72; H8 1.72 2.01 2.97; H9 1.62 3.62 2.16; H10 0.75 3.30 3.67; C11 -2.72 -1.45 2.61; H12 -3.83 -1.48 2.49; H13 -2.50 -1.44 3.70; H14 -2.35 -2.37 2.16; N15 -2.19 -0.23 1.97; C16 -3.02 0.83 2.58; H17 -4.08 0.68 2.29; H18 -2.97 0.80 3.68; H19 -2.71 1.82 2.25; C20 0.74 -0.92 4.80; H21 0.03 -1.40 5.51; H22 1.25 -1.71 4.25; H23 1.52 -0.43 5.44; N24 0.09 0.05 3.95; C25 -0.53 1.04 4.81; H26 0.23 1.55 5.44; H27 -1.25 0.57 5.52; H28 -1.07 1.79 4.24; C29 3.46 0.84 2.36; H30 3.26 1.84 1.95; H31 4.50 0.54 2.06; H32 3.46 0.94 3.46; N33 2.50 -0.19 1.90; C34 3.12 -1.41 2.41; H35 2.58 -2.33 2.18; H36 4.15 -1.55 1.96; H37 3.30 -1.36 3.50; N38 0.10 -2.18 2.08; H39 -0.65 -2.49 2.71; H40 0.00 -3.32 1.27; H41 0.97 -2.49 2.51; Mo(s) 2.15 -0.13 -0.24; Mo(s) -2.10 -0.15 -0.22; Mo(s) 0.03 1.93 -0.16; Mo(s) -0.01 -2.21 -0.18"}}, "notes": ["Whatever has over nine atoms other than H is in a wider cell than the rest. Each energy is taken against its own cell's clean slab."], "doubts": ["Some of these results are doubtful; see the notes after them."], "notes_on_the_results": {"doubts": ["Mo(N(CH3)2)4(NH3)* has a moment in r²SCAN+rVV10 that differs from rev-vdW-DF2's by over 2 μB, so that energy may include the slab's own magnetism.", "Mo(N(CH3)2)4(NH2)* has a moment in r²SCAN+rVV10 that differs from rev-vdW-DF2's by over 2 μB, so that energy may include the slab's own magnetism.", "The top has a moment in r²SCAN+rVV10 that differs from rev-vdW-DF2's by over 2 μB, so that energy may include the slab's own magnetism."]}, "run_times": ["a search for a fragment's poses with the learned potential PET-MAD (203 atoms): 3,038 s on 16 vCPUs (AMD EPYC).", "a search for a step's saddles with the learned potential PET-MAD, 2 runs (203 atoms): 1,405 to 2,512 s each on 16 vCPUs (AMD EPYC, Intel Xeon).", "a run of our DFT code that needed more memory, 2 runs (203 atoms): 2,130 to 7,728 s each on 16 vCPUs (AMD EPYC, Intel Xeon).", "rev-vdW-DF2 search for a saddle and its ends in our DFT code, with the learned potential PET-MAD choosing the steps, 2 runs (203 atoms): 6,065 to 9,297 s each on 32 vCPUs (AMD EPYC, Intel Xeon).", "rev-vdW-DF2 relaxation of a slab in our DFT code (162 atoms): 446 s on 16 vCPUs (Intel Xeon).", "rev-vdW-DF2 single point on a slab in our DFT code, with a search for lower electronic states, 3 runs (162 to 203 atoms): 199 to 755 s each on 16 vCPUs (AMD EPYC, Intel Xeon).", "r²SCAN+rVV10 single point on a slab in our DFT code, with a search for lower electronic states, 2 runs (162 to 203 atoms): 519 to 3,091 s each on 16 vCPUs (Intel Xeon).", "optB88-vdW single point on a slab in our DFT code, with a search for lower electronic states, 2 runs (162 to 203 atoms): 121 to 1,255 s each on 16 vCPUs (AMD EPYC, Intel Xeon).", "RPBE single point on a slab in our DFT code, with a search for lower electronic states, 2 runs (162 to 203 atoms): 101 to 796 s each on 16 vCPUs (Intel Xeon).", "searches for saddles and their ends with a learned potential, and not DFT (203 atoms): 36 s on one shared H100.", "rev-vdW-DF2 search for a saddle and its ends in our DFT code, with the learned potential PET-MAD choosing the steps, 2 runs (203 atoms): 2,053 to 4,086 s each on 16 vCPUs (AMD EPYC, Intel Xeon).", "rev-vdW-DF2 force constants of an adsorbate by finite differences in our DFT code, 7 runs (203 atoms): 4,545 to 13,764 s each on 16 vCPUs (AMD EPYC, Intel Xeon)."]}